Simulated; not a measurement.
{"formula": "Ba10Bi7Sb3O30", "space_group": "P-1", "property": "doping limits", "method": {"name": "r²SCAN supercells of the charged native defects, at one k-point, corrected for their size, and set against HSE06's band edges", "program": "VASP 6.6.1, with our DFT code for the band edges and the permittivity, and pydefect 0.10.1 for the correction", "known_error": "Where two crystals' limits differed by 0.75 eV or more, the one with the lower value had reached the higher measured carrier density in 26 of 26 p-type pairs, mostly against three oxides, and 36 of 47 n-type ones, and in wide gaps the limits can be too hopeful by 0.7 eV or more."}, "notes": ["A limit is the Fermi level at which the first of these native defects costs nothing, and says nothing of whether a dopant dissolves or is shallow."], "values": {"host_band_gap_eV": 1.45, "p_type_limit_above_valence_band_eV": 0.11, "n_type_limit_below_conduction_band_eV": 0.39, "growth_for_these_limits": "the best for each doping", "are_only_lower_bounds": true}, "structure": {"cell": {"a": 6.1, "b": 10.535, "c": 13.719, "alpha": 74.85, "beta": 76.59, "gamma": 73.22}, "sites": [["Ba", "2i", 0.0001, 0.25, 0.7437], ["Ba", "2i", 0.204, 0.1497, 0.4513], ["Ba", "2i", 0.2004, 0.6545, 0.945], ["Ba", "2i", 0.3946, 0.0508, 0.1533], ["Ba", "2i", 0.4054, 0.553, 0.6477], ["Bi", "1a", 0, 0, 0], ["Bi", "2i", 0.1951, 0.3995, 0.2023], ["Bi", "2i", 0.3973, 0.8006, 0.4022], ["Bi", "2i", 0.399, 0.3007, 0.8996], ["Sb", "1g", 0, 0.5, 0.5], ["Sb", "2i", 0.1989, 0.9017, 0.6993], ["O", "2i", -0.0101, 0.7774, 0.7216], ["O", "2i", 0.0548, 0.9415, 0.352], ["O", "2i", 0.0799, 0.9306, 0.8433], ["O", "2i", 0.118, 0.4745, 0.3561], ["O", "2i", 0.1486, 0.4739, 0.8412], ["O", "2i", 0.1622, 0.1796, 0.9225], ["O", "2i", 0.1994, 0.6306, 0.4775], ["O", "2i", 0.2741, 0.3312, 0.0514], ["O", "2i", 0.2601, 0.3455, 0.548], ["O", "2i", 0.3183, 0.8732, 0.5558], ["O", "2i", 0.3493, 0.8711, 0.043], ["O", "2i", 0.3711, 0.5729, 0.1238], ["O", "2i", 0.4032, 0.03, 0.6754], ["O", "2i", 0.4523, 0.7458, 0.7496], ["O", "2i", 0.4759, 0.7319, 0.2515]], "relaxed_in": "r²SCAN", "starting_structure": "a guess, made by putting other elements into another crystal's structure, and relaxing or resizing it with learned potentials"}, "ground_state": {"method": "r²SCAN", "program": "our DFT code", "energy_above_hull_meV_per_atom": 2, "magnetic_order": "none"}, "notes_on_the_results": {"notes": ["The limits are from vacancies of Ba, Bi, Sb and O; interstitial Ba, Bi, Sb and O; the antisites Ba on Bi, Ba on Sb, Ba on O, Bi on Ba, Bi on Sb, Bi on O, Sb on Ba, Sb on Bi, Sb on O, O on Ba, O on Bi and O on Sb. Of the sites of Ba, Bi and O, only three each were calculated. Net charges are in brackets, with any spin. The elements' usual charges are no guide here, so each is taken with its electrons paired at growing charges of both signs, up to one that is too great for it, and beyond 4 only as far as its ions' full charges lead. One that involves only Ba keeps its usual charge, though. Unpaired electrons are tried where one of those states has a level for them. A listed state needn't be the defect's stable one anywhere in the gap, and at a high charge may include carriers that the host traps beside it. A defect that rebuilds its bonds in a way that wasn't calculated may cost less, which would make a limit too hopeful. The supercell has 100 atoms, and its images lie 10.5 Å apart. There, at one mean-value k-point, away from Γ, VASP relaxed 440 defect structures with PBEsol, and then, with r²SCAN, each defect's best at each charge that it held. A relaxation stops, often at its first step in the second functional, once it is predicted to gain under 4 meV more in the first or 8 meV in the second, and that gain is counted. One that runs out of steps may have up to 50 meV left. The size correction (after Kumagai and Oba) uses a static permittivity of 29 to 35 by axis.", "Aligned by the mean electrostatic potential, HSE06's valence-band top lies 0.37 eV below r²SCAN's, and its conduction-band bottom 0.11 eV above r²SCAN's, whose gap is 0.97 eV with the supercell's settings. These values leave out spin–orbit coupling, which narrows the ground state's gap by 0.10 eV. The chemical potentials are bounded by the crystal's competing phases, calculated in our DFT code with r²SCAN at 0 K, and by O₂ at 1000 K and 1 bar, with free energies from CODATA and the NIST-JANAF tables. Any lower form of its own formula is ignored. These energies put the crystal 2 meV per atom above its competing phases of other formulas, which is within the functional's error, so it is taken as level with them, which narrows the chemical potentials' range or fixes them.", "p-type limit: 0.11 eV, counted from the valence-band top into the gap. With the Fermi level there, Sb on Bi (2+) costs nothing. By HSE06's edges that is too near the edge to tell whether p-type doping is hindered. This is with chemical potentials, counted from the elements at 0 K, of −4.68 eV for Ba, −1.99 eV for Bi, −4.41 eV for Sb and −1.10 eV for O, in equilibrium with O₂ gas at 1000 K and 1 bar, solid BaBiO₃ from the Materials Project, solid Ba₂BiSbO₆ from the Materials Project and solid Ba₃Bi₂O₇ (structure by analogy).", "In that growth, with the Fermi level at the valence-band top, the formation energies, in the order in which the donors would pin it, are −0.22 eV for Sb on Bi (2+), −0.01 eV for the O vacancy (2+), 0.79 eV for the O vacancy (+, spin 1/2), 4.13 eV for Bi on O (5+), 1.02 eV for Bi on Ba (+), 4.55 eV for Ba on O (4+), 2.49 eV for Ba on Sb (2+, spin 1/2), 6.25 eV for Sb on O (5+), 2.52 eV for interstitial O (2+), 4.14 eV for interstitial Bi (3+), 5.71 eV for Bi on O (4+, spin 1/2), 4.54 eV for O on Sb (3+), 5.85 eV for interstitial Sb (3+), 6.27 eV for Bi on O (3+), 4.76 eV for O on Sb (2+, spin 1/2), 7.17 eV for Sb on O (3+), 4.94 eV for interstitial Ba (2+), 5.03 eV for interstitial Bi (2+, spin 1/2), 2.68 eV for Ba on Sb (+), 2.77 eV for the Sb vacancy (+), 6.30 eV for Ba on O (2+), 3.39 eV for Sb on Ba (+), 7.20 eV for interstitial Sb (2+, spin 1/2), 5.35 eV for O on Sb (+), 5.63 eV for interstitial Bi (+), 7.34 eV for Bi on O (+), 7.39 eV for interstitial Sb (+) and 9.10 eV for Sb on O (+). For a lower form of Ba on O (2+), a lower form of Ba on O (4+), a lower form of Bi on O (+), a lower form of Bi on O (3+) and a lower form of Sb on O (+) there is only a rough estimate from PBEsol, by which each would pin the Fermi level later. Sb on Bi (2+) has 6 O at 2.01 to 2.05 Å, where Bi had 6 O at 2.25 to 2.37 Å.", "n-type limit: 0.39 eV, counted from the conduction-band bottom into the gap. With the Fermi level there, Sb on Bi (2−) costs nothing. This is with chemical potentials, counted from the elements at 0 K, of −4.66 eV for Ba, −1.94 eV for Bi, −4.36 eV for Sb and −1.13 eV for O, in equilibrium with solid BaBiO₃ from the Materials Project, solid Ba₂BiSbO₆ from the Materials Project, solid Ba₃Bi₂O₇ (structure by analogy) and solid Ba₂Bi₂O₅ from the Materials Project.", "In that growth, with the Fermi level at the conduction-band bottom, the formation energies, in the order in which the acceptors would pin it, are −0.78 eV for Sb on Bi (2−), −1.07 eV for the Bi vacancy (3−), −1.62 eV for the Bi vacancy (5−), −1.21 eV for Sb on Bi (4−), −0.60 eV for Ba on Bi (3−), −0.08 eV for Ba on Bi (−), 0.01 eV for the O vacancy (4−), 0.51 eV for O on Bi (7−), 0.17 eV for the O vacancy (2−), 0.30 eV for the O vacancy (3−, spin 1/2), 0.44 eV for interstitial O (4−), 0.64 eV for interstitial O (5−, spin 1/2), 0.67 eV for the Sb vacancy (5−), 1.03 eV for O on Bi (5−), 0.42 eV for the Ba vacancy (2−), 0.87 eV for Bi on Ba (3−), 1.59 eV for the Sb vacancy (4−, spin 1/2), 2.94 eV for O on Sb (7−), 1.29 eV for O on Bi (3−), 0.87 eV for interstitial O (2−), 1.55 eV for Ba on Sb (3−), 2.23 eV for O on Ba (4−), 1.74 eV for the Sb vacancy (3−), 1.28 eV for Bi on Ba (2−, spin 1/2), 3.55 eV for O on Sb (5−), 2.61 eV for O on Ba (3−, spin 1/2), 3.02 eV for Sb on Ba (3−), 2.57 eV for Ba on Sb (2−, spin 1/2), 2.72 eV for O on Ba (2−), 2.78 eV for the Sb vacancy (2−, spin 1/2), 4.22 eV for O on Sb (3−), 5.76 eV for Ba on O (4−), 1.54 eV for Bi on Ba (−), 3.65 eV for Sb on Ba (2−, spin 1/2), 5.50 eV for interstitial Bi (3−), 6.90 eV for interstitial Sb (3−), 7.08 eV for Bi on O (3−), 4.89 eV for O on Bi (2−, spin 1/2), 5.06 eV for O on Sb (2−, spin 1/2), 2.79 eV for Ba on Sb (−), 8.76 eV for Sb on O (3−), 6.91 eV for Ba on O (2−), 3.66 eV for Sb on Ba (−), 3.77 eV for the Sb vacancy (−), 9.14 eV for Sb on O (2−, spin 1/2), 5.14 eV for O on Bi (−), 5.55 eV for O on Sb (−), 5.88 eV for interstitial Bi (−), 7.28 eV for interstitial Sb (−), 7.29 eV for Bi on O (−) and 9.17 eV for Sb on O (−). Where a defect costs more at a greater charge, by these energies it never takes that charge with the Fermi level in the gap. For a lower form of Sb on O (−), a lower form of Sb on O (3−) and a lower form of O on Sb (7−) there is only a rough estimate from PBEsol, by which each would pin the Fermi level later. Sb on Bi (2−) has 6 O at 2.00 Å, where Bi had 6 O at 2.12 Å.", "The Bi vacancy (+), the Sb vacancy (3+), the Sb vacancy (2+), the O vacancy (4+), the O vacancy (3+), interstitial Bi (5+), interstitial Bi (4+), interstitial Sb (5+), interstitial Sb (4+), interstitial O (4+), interstitial O (+), interstitial O (3+), Ba on Bi (+), Ba on Sb (3+), Bi on Ba (3+), Bi on Ba (2+), Bi on Sb (2+), Bi on Sb (+), Bi on O (7+), Bi on O (6+), Sb on Ba (3+), Sb on Ba (2+), Sb on Bi (4+), Sb on Bi (3+), Sb on O (7+), Sb on O (4+), Sb on O (6+), O on Ba (2+), O on Ba (+), O on Bi (+) and the Bi vacancy (−) are left out, since each doesn't hold that charge here, and takes electrons from the valence band or from distant atoms. The Bi vacancy (4−), interstitial Bi (2−), interstitial O (3−), Ba on Bi (2−), Ba on O (3−), Bi on Sb (2−), Bi on Sb (−), Bi on O (2−), Sb on Bi (−), Sb on Bi (3−) and O on Bi (4−) are left out, since each doesn't hold that charge here, and gives electrons to the conduction band or to distant atoms. Sb on O (2+) is left out, since it gave no energy, so a limit may in truth lie deeper in the gap. Whether a defect holds a charge was tested only in PBEsol or r²SCAN, so a state that is left out might be held with the Fermi level between r²SCAN's band edge and HSE06's. The p-type limit lies beyond r²SCAN's own band edge, so such a state could pin the Fermi level sooner. One of the runs for each of interstitial Sb (−), O on Ba (2−), O on Ba (4−) and O on Bi (7−) gave no usable energy, so a cheaper form may have been missed. A hole or an electron in a wide orbital that is made of a band's own states is taken to move with that band's edge from r²SCAN to HSE06. The formation energies above include that change, which is 0.37 eV for the O vacancy (+, spin 1/2), 0.37 eV for interstitial Sb (2+, spin 1/2), 0.74 eV for interstitial O (2+), 0.37 eV for Ba on Sb (2+, spin 1/2), 0.74 eV for O on Sb (3+), 0.37 eV for O on Sb (2+, spin 1/2), 0.74 eV for the Sb vacancy (−), 0.37 eV for the Sb vacancy (2−, spin 1/2), 0.37 eV for the Sb vacancy (4−, spin 1/2), 0.11 eV for the O vacancy (3−, spin 1/2), 0.11 eV for interstitial O (5−, spin 1/2), 0.37 eV for Ba on Sb (2−, spin 1/2), 0.11 eV for Sb on Ba (2−, spin 1/2), 0.37 eV for O on Bi (2−, spin 1/2) and 0.37 eV for O on Sb (2−, spin 1/2).", "The remaining notes are on the crystal's structure and ground state.", "At its size, the gap in r²SCAN is typically 20 to 40% too narrow, by our tests, and can be under half the real one."]}, "run_times": {"this_property": ["Our DFT code, r²SCAN single point (50 atoms, 16 k-points): 26 s on 16 vCPUs (Intel Xeon).", "Our DFT code, HSE06 single point with band energies (50 atoms, 8 k-points, bands at 6 k-points): 12 min on 32 vCPUs (Intel Xeon).", "Our DFT code, r²SCAN single point with band energies (50 atoms, 30 k-points, bands at 4 k-points): 21 s on 16 vCPUs (AMD EPYC).", "Our DFT code, r²SCAN DFPT Γ-point phonons, permittivity and Born charges with their ground state (50 atoms, 30 k-points, further k-points of its own for the field's response): 12 min on 16 vCPUs (AMD EPYC).", "pydefect, finite-size charge corrections, 512 runs: 1 to 4 s each on 4 vCPUs, summing to 18 min.", "Its runs, timed or not, include those on the perfect crystal, and any on an element, but not those behind its hull of competing phases."]}}